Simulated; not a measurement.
{"formula": "Na2MnPuSe4", "space_group": "P2/m", "property": "band gap", "method": {"name": "HSE06, without phonons or spin–orbit coupling", "program": "dft", "known_error": "We have no test on such magnets, and in our tests on four magnetic dioxides of actinides HSE06 missed the measured gap by 0.3 eV on average."}, "notes": ["The least direct gap is taken within one spin.", "HSE06 can hold up moments and open a false gap in a compound that is really a metal, as many with one d electron or a mixed valence are.", "HSE06 with spin–orbit coupling isn't set up here for magnets.", "Spin–orbit coupling, which is left out, splits a partly filled f shell, and may change this gap markedly.", "Coordinates of k are in the reciprocal axes of the conventional cell.", "The remaining notes are on the crystal's structure and ground state.", "A partly filled 5f shell has several states in r²SCAN, and a calculation can end in one that is up to 0.1 eV per atom above the lowest, with another gap and another ranking of the magnetic orders.", "r²SCAN puts the filled 5f levels of plutonium too high and the empty ones too low, which can close a gap, and then makes its magnetic order unreliable.", "Without a U, r²SCAN can turn an insulating sulfide or selenide with moments into a metal, as r²SCAN did GaV₄S₈ in our tests, though most such metals had no gap in HSE06 either.", "r²SCAN can give a metal moments that are too large, or that the real one lacks, and can choose the wrong order."], "caution": "The crystal's structure or ground state is in some doubt; see the notes after the results.", "values": {"band_gap_eV": 0.35, "gap_type": "indirect", "valence_top_at": "zone-boundary point k = (0.5, 0, −0.5)", "conduction_bottom_at": "zone-boundary point k = (0, 0.5, 0)", "least_direct_gap_eV": 0.39, "least_direct_gap_at": "zone-boundary point k = (0, 0.5, 0)", "band_gap_with_spin_orbit_eV": null}, "structure": {"cell": {"a": 6.901, "b": 4.091, "c": 7.285, "beta": 108.78}, "sites": [["Na", "1a", 0, 0, 0], ["Na", "1e", 0.5, 0.5, 0], ["Mn", "1f", 0, 0.5, 0.5], ["Pu", "1g", 0.5, 0, 0.5], ["Se", "2m", 0.2315, 0, 0.7181], ["Se", "2n", 0.2499, 0.5, 0.2704]], "relaxed_in": "r²SCAN", "starting_structure": "a calculated one from the Alexandria database"}, "ground_state": {"method": "r²SCAN", "program": "dft", "energy_above_hull_meV_per_atom": 18, "band_gap_eV": 0.0, "band_gap_with_spin_orbit_eV": 0.0, "magnetic_order": "ferromagnetic", "kind_of_order_is_decided_in_this_method": false}, "notes_on_the_results": {"notes": ["Both edges belong to the majority spin.", "The remaining notes are on the crystal's structure and ground state.", "The ground state's moments on plutonium are the spins alone, without the orbital moments that spin–orbit coupling brings. The real moments on plutonium, and their order, may be quite different, or they may vanish.", "The magnetic order is undecided, since the lowest states are too close to rank with confidence."]}, "run_times": {"this_property": ["HSE06 single point with band energies, 3 runs (8 atoms, 80 k-points, spin-polarised): from 12 min (bands at 6 k-points) to 17 min (bands at 5 k-points) on 16 vCPUs (Intel Xeon), summing to 45 min.", "PBEsol+U single point, 2 runs (8 atoms, 18 k-points, spin-polarised): 15 to 26 s each on 4 vCPUs (Intel Xeon).", "PBEsol+U search for the lowest filling of the orbitals (8 atoms, 18 k-points, spin-polarised, light settings): 56 s on 4 vCPUs (Intel Xeon).", "Together these used 12 vCPU-hours."]}}